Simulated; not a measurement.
{"formula": "SrBi2Ta2O9", "space_group": "Cmc2_1", "property": "a calculation that gave no result", "of": {"calculation": "a search for hops in a learned potential", "settings": {"ion": "O", "by": "vacancy"}}, "method": {"name": "a search for hops in a learned potential, for the crystal as relaxed in r²SCAN", "program": "UPET 0.3.1, and the DFT code"}, "structure": {"cell": {"a": 25.135, "b": 5.552, "c": 5.558}, "sites": [["Sr", "4a", 0, 0.2479, 0], ["Bi", "8b", 0.1999, 0.2819, 0.0868], ["Ta", "8b", 0.0833, 0.2521, 0.497], ["O", "4a", 0, 0.2068, 0.4828], ["O", "8b", 0.0675, 0.491, 0.7453], ["O", "8b", 0.0836, 0.0133, 0.2252], ["O", "8b", 0.1567, 0.3169, 0.4772], ["O", "8b", 0.2502, 0.0203, 0.2955]], "relaxed_in": "r²SCAN", "starting_structure": "a measured one from the Crystallography Open Database"}, "ground_state": {"method": "r²SCAN", "program": "dft", "energy_above_hull_meV_per_atom": 0, "magnetic_order": "none"}, "notes_on_the_results": {"notes": ["No barrier is given for O by vacancies, since the search in the learned potential failed to reach the saddle of a hop that may decide the barrier, and a second search, in PET-OMat, gave no sound path either. So DFT had no sound path to calculate. The search ran in the learned potential PET-MAD, in a supercell of 112 atoms that repeats every 7.9 Å, with the crystal's lattice held. The vacancy and its saddles were then relaxed again in a cell of 224 atoms (11.1 Å), whose energies are given. The potential has no notion of charge. The vacancy is lowest at O5. It is 0.44 eV higher at O1 and 0.58 eV higher at O4. A plain vacancy at O2 or O3 isn't stable. Energies are counted from the vacancy's lowest form. The vacancy's lowest hops are one from O5 to O5, of 2.78 Å along b, with its saddle at 0.64 eV; one from O1 to O1, in which 2 atoms move together, by 4.86 and 2.78 Å, at 4.35 eV; one from O1 to O1, in which 2 atoms move together, by 4.56 and 2.74 Å, at 6.97 eV (4.81 in the smaller cell). Of 55 candidate hops, 3 were followed to a saddle. As the potential relaxes them, without DFT, the hops that it followed to a saddle cross the crystal along b at 0.64 eV, which is at best an upper limit. That figure doesn't count as a value. Halfway along, and roughly relaxed by the potential in the smaller cell, one hop whose saddle wasn't reached lies at 0.45 eV. The search broke down there, so that is no result. Its band had its highest image at 12.19 eV when given up, which is no result either. The search was then repeated with PET-OMat as the potential. As the potential relaxes them, without DFT, the hops that it followed to a saddle cross the crystal along c at 0.63 eV, which is at best an upper limit. That figure doesn't count as a value. Halfway along, and roughly relaxed by the potential in the smaller cell, one hop whose saddle wasn't reached lies at 2.17 eV. The search broke down there, so that is no result. Its band had its highest image at 79.74 eV when given up, which is no result either. Every barrier, place, length and energy here, but the perfect crystal's, comes from structures that the learned potential relaxed and DFT didn't. Fixed settings of the search for hops, unless a run says otherwise: BFGS relaxes the defect's forms to 0.015 eV/Å or for 150 steps, whichever comes first. A band starts with 5 to 9 images between its ends, and has springs of 1 eV/Å² and the improved tangent. FIRE moves it to 0.3 eV/Å or for 25 steps, and then, with its top image climbing and looser limits for the others, to 0.04 eV/Å or for 80 steps. A band that passes a resting place is split there. A top image that hasn't settled is then moved on its own, by BFGS. A hop is given up if its ends relax to other places, if over 0.12 eV/Å is left on its top image, or if an atom jumps over 2.2 Å between images. In a larger cell BFGS relaxes each form and saddle to 0.01 eV/Å or for 110 steps, with a saddle kept from moving along its band. Any band still running 120 minutes into the search is stopped, and so is any relaxation at 180 minutes. Within one search, any second potential only recalculates the energies, with no atom moved, and its figures aren't given here.", "In hindsight, the atoms don't move in step in the hops whose moves are 4.86 and 2.78 Å; and 4.56 and 2.74 Å, though they're said to move together. At the top of each path, at least one of them has under a third of the fastest one's pace, for the length of its move.", "The remaining notes are on the crystal's structure and ground state.", "Without spin–orbit coupling, a wide gap in r²SCAN of an oxide of Bi is typically within about 10% of the measured edge of absorption."]}, "run_times": {"this_calculation": ["The learned potential PET-MAD, relaxations and nudged elastic bands for a vacancy's hops (111 atoms, at least 3 paths, minima and saddles relaxed again with 223 atoms): 2.0 h on 16 vCPUs (AMD EPYC).", "The learned potential PET-OMat, relaxations and nudged elastic bands for a vacancy's hops (111 atoms, at least 9 paths, minima and saddles relaxed again with 223 atoms): 79 min on 16 vCPUs (Intel Xeon).", "Together these used 54 vCPU-hours."]}}